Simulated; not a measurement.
{"formula": "PdTeS", "space_group": "C2/m", "property": "band gap", "method": {"name": "HSE06, without phonons or spin–orbit coupling, but for the values that name the coupling", "program": "dft", "known_error": "In our tests HSE06 closed several narrow gaps, of up to 0.3 eV, and an optical one of 0.75 eV. A zero can also be false where the real crystal has a lower symmetry."}, "notes": ["The calculation keeps the crystal's symmetry, so it could miss a gap that needs orbitals or charges to order, or atoms to pair."], "structure": {"cell": {"a": 13.05, "b": 3.735, "c": 5.673, "beta": 101.54}, "sites": [["Pd", "4i", 0.1634, 0, 0.2096], ["Te", "4i", 0.1901, 0, 0.7234], ["S", "4i", 0.459, 0, 0.8243]], "relaxed_in": "r²SCAN", "starting_structure": "a calculated one from the Alexandria database"}, "values": {"band_gap_eV": 0.0, "band_gap_with_spin_orbit_eV": 0.0}, "ground_state": {"method": "r²SCAN", "program": "dft", "energy_above_hull_meV_per_atom": 38, "band_gap_eV": 0.0, "band_gap_with_spin_orbit_eV": 0.0, "magnetic_order": "none"}, "notes_on_the_results": {"notes": ["When HSE06 is made self-consistent with spin–orbit coupling, there is still no gap."]}, "run_times": {"this_property": ["HSE06 single point with band energies (6 atoms, 120 k-points, bands at 10 k-points): 21 s on 16 vCPUs (AMD EPYC).", "HSE06 single point (6 atoms, 120 k-points): 15 s on 16 vCPUs (AMD EPYC).", "r²SCAN+SOC single point with band energies (6 atoms, 200 k-points, with a search for the band edges over many further k-points): 12 s on 16 vCPUs (AMD EPYC).", "HSE06+SOC single point with band energies (6 atoms, 120 k-points, bands at 3 k-points): 2.0 min on 16 vCPUs (AMD EPYC).", "Together these used 45 vCPU-minutes."]}}